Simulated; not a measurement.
{"material": "amorphous Si₅₄B₃₆Zn₁₀ oxide", "nominal_atomic_percent": {"B": 13.24, "O": 63.24, "Si": 19.85, "Zn": 3.68}, "how_its_cells_were_made": "The learned potential PET-MAD-S 1.6 cooled 6 melts of about 101 atoms (starting temperature 4100 to 4500 K) at 110 to 120 K/ps, with its pressure corrected to DFT's, to 45% of their starting temperature, and then to 300 K in a few ps. VASP, in r²SCAN+rVV10 without spin, then relaxed each glass's atoms and volume at 0 K. Springs kept the hot anions from pairing. So fast a quench leaves more disorder than a real glass has, and the composition may really crystallise or unmix.", "cell": "Number 2 of 6. One cell's values scatter about the glass's.", "atoms_in_the_cell": {"B": 12, "O": 62, "Si": 20, "Zn": 4}, "structure": {"method": "A learned potential's quench, last relaxed in r²SCAN+rVV10 by our DFT code.", "cubic_cell_side_angstrom": 10.867, "positions_angstrom": {"B": [[0.55, 9.85, 2.41], [8.93, 9.63, 10.47], [9.08, 1.01, 6.22], [0.05, 7.58, 5.39], [4.88, 4.16, 0.39], [2.28, 6.19, 1.68], [8.63, 7.83, 1.52], [10.05, 9.8, 6.06], [2.93, 4.73, 3.53], [7.25, 2.64, 4.42], [7.64, 1.64, 2.34], [9.94, 6.65, 3.27]], "O": [[2.52, 0.55, 7.2], [6.9, 6.86, 9.91], [8.34, 0.63, 2.92], [9.37, 0.05, 10.36], [5.34, 10.46, 4.95], [1.86, 1.17, 4.67], [9.71, 1.45, 5.02], [1.54, 6.34, 0.56], [3.71, 5.51, 4.31], [2.98, 2.08, 9.42], [7.66, 1.74, 0.98], [8.7, 8.88, 9.33], [6.42, 9.32, 2.9], [3.53, 4.16, 0.18], [5.45, 8.18, 0.78], [9.96, 8.53, 5.59], [6.2, 9.26, 9.22], [0.39, 10.41, 6.28], [4.19, 10.74, 9.03], [5.85, 6.12, 5.82], [8.5, 6.08, 5.76], [5.54, 5.35, 0.68], [3.43, 6.68, 6.65], [4.58, 8.0, 4.56], [7.78, 3.79, 4.87], [1.69, 2.22, 0.87], [10.34, 5.72, 10.03], [10.35, 4.19, 5.35], [1.5, 8.95, 2.74], [6.28, 0.08, 7.26], [1.53, 10.72, 9.53], [5.63, 0.15, 0.91], [1.73, 6.54, 8.74], [8.64, 9.02, 0.82], [7.37, 7.53, 7.53], [10.52, 1.98, 2.55], [7.07, 1.57, 5.24], [1.64, 4.76, 6.72], [9.79, 2.86, 10.17], [7.59, 6.93, 1.54], [1.28, 3.95, 9.79], [8.91, 1.81, 7.25], [9.23, 5.49, 3.34], [2.92, 3.38, 3.67], [0.77, 2.29, 6.77], [7.1, 8.31, 5.11], [0.5, 10.33, 1.08], [2.63, 9.02, 0.31], [6.93, 2.55, 3.07], [10.61, 10.35, 3.37], [10.25, 4.22, 7.96], [0.05, 6.86, 4.23], [8.9, 10.49, 6.26], [0.37, 8.31, 10.15], [3.99, 9.68, 2.36], [5.48, 2.91, 0.35], [3.22, 7.12, 2.05], [9.74, 7.59, 2.3], [6.54, 1.08, 9.57], [4.74, 1.95, 6.22], [2.08, 5.13, 2.51], [0.93, 7.31, 6.38]], "Si": [[7.21, 7.0, 6.04], [5.45, 9.57, 1.65], [5.81, 0.82, 5.92], [5.84, 9.04, 4.4], [4.37, 6.58, 5.33], [6.31, 6.79, 0.54], [2.38, 3.07, 10.55], [8.98, 4.85, 4.83], [5.77, 10.72, 8.75], [0.29, 3.82, 6.69], [9.81, 0.88, 3.51], [1.23, 9.59, 10.63], [6.25, 1.51, 0.25], [1.93, 6.31, 7.14], [0.78, 6.71, 10.05], [2.85, 8.67, 1.88], [1.3, 0.87, 6.16], [7.32, 8.12, 8.99], [2.79, 0.61, 8.78], [10.55, 4.15, 9.55]], "Zn": [[1.51, 2.38, 2.82], [8.92, 1.36, 9.02], [3.42, 2.26, 5.08], [10.53, 1.52, 0.6]]}}, "density": {"method": "The volume that VASP's r²SCAN+rVV10 gave after the learned potential's quench.", "known_error": "It was 4% from the measured density (root mean square) in 45 oxide glasses and dense films.", "g_per_cm3": 2.52}, "thermal_conductivity": {"method": "Calculated by the harmonic theory of Allen and Feldman, in r²SCAN+rVV10 without spin, by our plane-wave PAW DFT code. That relaxed the cell's atoms again at its volume, to 0.003 eV/Å, and found its force constants by perturbation theory, at 500 eV and Γ. They were interpolated to 4×4×4 wavevectors, with the long-ranged forces of the Born charges. A mode's diffusivity sums its couplings to the others by the heat flux, and we gave that sum's delta function a Gaussian's standard deviation of 1.6 meV, which is four spacings of the lower half of the modes. The modes have Bose–Einstein statistics, and the structure is frozen at every temperature. Anharmonicity, the long free paths of sound waves, any electrons' heat and a film's interfaces are left out.", "known_error": "It usually reads low, and it failed its check on films. For about 55 bulk oxide glasses at room temperature, it gave a median 0.8 of the measured value, and 0.65 to 1.1 for eight in ten. About a quarter of those were measured as diffusivities, which we multiplied by our own heat capacities. For 19 oxide and nitride films the median was 0.8 too, but that range was 0.5 to 1.6, and it predicted the changes between one laboratory's films no better than assuming none. In–Zn and In–Ga–Zn oxides read 0.45 to 0.75, and no oxide of Hf or Zr could be checked. Other temperatures are nearly unchecked, and the cold values can be much lower still, as Si₃N₄'s was at 100 K.", "cautions": ["Some of these results are doubtful; see the notes after them."], "at_300_k_w_per_m_k": 0.842, "along_x_y_and_z_at_300_k_w_per_m_k": [0.639, 0.979, 0.91], "by_temperature_w_per_m_k": {"100 K": 0.427, "150 K": 0.583, "200 K": 0.695, "250 K": 0.778, "300 K": 0.842, "400 K": 0.933, "500 K": 0.992, "600 K": 1.03}, "notes_on_the_results": {"cautions": ["In this cell, some interpolated modes away from Γ are imaginary, and are left out."]}}, "dielectric_response": {"method": "Perturbation theory in r²SCAN+rVV10 by our DFT code, on a shifted 2×2×2 mesh, with the ions' part from the harmonic modes at Γ. One soft mode can dominate that part in a cell.", "known_error": "These weren't themselves checked against measurements. In 356 oxide cells both constants were a median 2% above those of a method in VASP, whose static constant erred by about 25% against measured oxides. That one was 1.6 to 1.8 times too high for five of nine films with much La or Zr, and only 0.4 to 0.6 of the four highest measured constants, those of Nb₂O₅, SrTa₂O₆, LaLuO₃ and a bismuth borate.", "electronic_dielectric_constant": 2.35, "static_dielectric_constant": 4.71, "mean_born_charges_e": {"B": 2.29, "O": -1.63, "Si": 3.29, "Zn": 1.98}}, "run_times": ["r²SCAN+rVV10 relaxation, perturbation theory with a field and Allen–Feldman sums in our DFT code (98 atoms): 373 s on 16 vCPUs (AMD EPYC)."]}